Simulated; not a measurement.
{"formula": "Ca3TeSe2", "space_group": "Immm", "property": "orbital make-up of the electronic states", "method": {"name": "r²SCAN+rVV10, with Löwdin's projections of the states", "program": "our DFT code", "known_error": "In our tests on 61 crystals, our DFT code and VASP agreed within 0.05 eV on a centre and 1 point on a share nine times in ten, but another choice of orbitals often changes a share by 10 to 60% of itself, and typically moves a centre by 0.1 eV, or by 0.3 for an early metal's d and 0.7 for a metal's p."}, "notes": ["Our DFT code projects the states on free atoms' orbitals, made orthogonal by Löwdin's method, and our own script averages over energy, so counts and shares are approximate.", "A shell's centre is the mean energy of the middle 80% of its filled states, over all its element's atoms, and its marks are the means around their 10% and 90% points. Its count includes its share of the bonds, so a formally empty shell has one too.", "Energies are from the valence-band top, and states are counted down to −17 eV. A shell may have gaps between its marks, so its centre is a mean and needn't be a level. Weight in a distant band can pull a mark far out, and the centre too.", "The shares of the highest filled and the lowest empty state are means over any states that are degenerate with them. Those within 0.3 eV can differ, since a flatter band nearby can outweigh that state.", "The rest of the states lies in shells that aren't named, such as most elements' outer s, or in no orbital, as between the atoms. Most metals' empty p shells aren't projected on, so their neighbours' counts and shares take in part of that weight.", "The empty d shell of Ca is projected on for the shares, and not for the counts.", "The d shell of Ca is wide enough to take in part of the neighbours' states, so its weight in the filled states can be too high.", "These states are calculated without spin–orbit coupling, which would split Se 4p and Te 5p.", "The remaining notes are on the crystal's structure and ground state.", "The gap in r²SCAN+rVV10 is typically 20 to 30% too narrow, by our tests.", "With spin–orbit coupling a gap in r²SCAN+rVV10 is usually too narrow, so it needn't be nearer the real one than the gap without."], "structure": {"cell": {"a": 4.271, "b": 6.082, "c": 12.859}, "sites": [["Ca", "2a", 0, 0, 0], ["Ca", "4i", 0, 0, 0.3222], ["Te", "2d", 0.5, 0, 0.5], ["Se", "4j", 0.5, 0, 0.1651]], "relaxed_in": "r²SCAN+rVV10", "starting_structure": "a calculated one from the Alexandria database"}, "values": {"filled_shells": {"Te 5s": {"electrons_per_atom": 1.8, "centre_eV": -10.07, "lower_mark_eV": -10.2, "upper_mark_eV": -9.9}, "Te 5p": {"electrons_per_atom": 5.4, "centre_eV": -1.57, "lower_mark_eV": -2.9, "upper_mark_eV": -0.7}, "Se 4p": {"electrons_per_atom": 5.4, "centre_eV": -1.91, "lower_mark_eV": -2.9, "upper_mark_eV": -1.1}}, "shares_within_0.3_eV_of_the_valence_band_top_percent": {"Te 5p": 59, "Se 4p": 34, "Ca 3d": 5, "the rest": 1}, "shares_within_0.3_eV_of_the_conduction_band_bottom_percent": {"Ca 3d": 91, "Se 4p": 1, "Te 5p": 1, "the rest": 7}, "shares_of_the_highest_filled_state_percent": {"Te 5p": 65, "Se 4p": 32, "Ca 3d": 2, "the rest": 1}, "shares_of_the_lowest_empty_state_percent": {"Ca 3d": 93, "the rest": 7}}, "ground_state": {"method": "r²SCAN+rVV10", "program": "our DFT code", "energy_above_hull_meV_per_atom": 25, "magnetic_order": "none"}, "run_times": {"this_property": ["Our DFT code, r²SCAN+rVV10 single point with density of states, 2 runs (6 atoms, 6×6×6 k-mesh, 14×14×14 k-mesh for the density of states): 20 to 22 s each on 16 vCPUs (AMD EPYC).", "Of these, the runs added for the analysis of the shells (methods run: r²SCAN+rVV10) used 5.9 vCPU-minutes.", "Of these, the runs added for the analysis of the band edges (methods run: r²SCAN+rVV10) used 5.3 vCPU-minutes.", "A calculation may also rest on runs that weren't added for it."]}}